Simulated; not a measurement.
{"formula": "Ca8PtN4", "space_group": "F-43m", "property": "dielectric response", "method": {"name": "r²SCAN perturbation theory, at 0 K", "program": "dft", "known_error": "In our tests against measurements, in r²SCAN, electronic permittivities over 5, in transition metals' compounds, were typically 16% too high (12 crystals), and static ones under 20 in those compounds were 13% off (10, mostly measured at room temperature)."}, "notes": ["In our tests on crystals that have gaps under 1.5 eV and no Pb or Bi, the electronic permittivity was up to 40% off.", "The indices and the reflectance, at normal incidence, hold well below the gap and above the vibrations, and the polarisability is by Clausius and Mossotti's relation.", "Tensors have x along a and y in the plane of a and b, and a Born tensor is that of the atom at its site's listed position, with a row for each direction of the field. An element's sites are numbered in the structure's order.", "The listed frequencies are harmonic, at Γ and transverse, with each degenerate set given once. Stability away from Γ wasn't calculated.", "The static permittivity is for a cell that keeps its shape, so it leaves out any part from a piezoelectric strain.", "The values leave out spin–orbit coupling.", "The remaining notes are on the crystal's structure and ground state.", "With spin–orbit coupling a gap in r²SCAN is usually too narrow, so it needn't be nearer the real one than the gap without."], "caution": "Some of these results are doubtful; see the notes after them.", "values": {"static_permittivity": 19.2, "electronic_permittivity": 12.2, "ionic_permittivity": 7.06, "refractive_index": 3.49, "principal_refractive_indices": [3.489, 3.489, 3.489], "birefringence": 0.0, "reflectance_below_the_gap": 0.307, "electronic_polarisability_Å3_per_formula_unit": 55.2, "static_permittivity_tensor": [[19.2, 0, 0], [0, 19.2, 0], [0, 0, 19.2]], "electronic_permittivity_tensor": [[12.2, 0, 0], [0, 12.2, 0], [0, 0, 12.2]], "born_charges_e": [{"site": "Ca1", "mean": 2.3, "tensor": [[2.3, -0.39, -0.39], [-0.39, 2.3, -0.39], [-0.39, -0.39, 2.3]]}, {"site": "Ca2", "mean": 1.55, "tensor": [[1.55, 0.34, 0.34], [0.34, 1.55, 0.34], [0.34, 0.34, 1.55]]}, {"site": "Pt", "mean": -1.6}, {"site": "N", "mean": -3.45, "tensor": [[-3.45, 0.22, 0.22], [0.22, -3.45, 0.22], [0.22, 0.22, -3.45]]}], "infrared_active_frequencies_cm-1": [63, 182, 238, 274, 324, 415], "permittivity_that_each_adds": [0.92, 0.0, 0.04, 0.07, 4.95, 1.07], "other_optical_frequencies_cm-1": [133, 138, 164, 231, 280, 293, 336, 355, 484], "highest_polar_longitudinal_frequency_cm-1": 448}, "structure": {"cell": {"a": 10.546}, "sites": [["Ca", "16e", 0.1454, 0.1454, 0.1454], ["Ca", "16e", 0.608, 0.608, 0.608], ["Pt", "4a", 0, 0, 0], ["N", "16e", 0.3765, 0.3765, 0.3765]], "relaxed_in": "r²SCAN", "starting_structure": "a calculated one from the Alexandria database"}, "ground_state": {"method": "r²SCAN", "program": "dft", "energy_above_hull_meV_per_atom": 88, "magnetic_order": "none"}, "notes_on_the_results": {"notes": ["The k-mesh may be coarse for the vibrations. It wasn't refined further, since a small error in their forces would change the static permittivity by under 4%.", "The least direct gap is only 0.69 eV in r²SCAN, whose gaps are usually too narrow, so the electronic permittivity and the figures that grow with it may be too large. In our tests r²SCAN's ε∞ was 7% above measurement in GaAs, but 29% in Cu₂O, whose band edge has d states.", "Of the 7.06 that the ions add to the mean permittivity, 4.95 comes from the vibration at 324 cm⁻¹ (kinetic energy 86% N and 14% Ca), 1.07 from that at 415 cm⁻¹ (94% N) and 0.92 from that at 63 cm⁻¹ (58% Pt and 37% Ca). The polar vibrations' mean frequency, weighted by what each adds and taken over inverse squares, is 157 cm⁻¹.", "The lowest optical vibration's kinetic energy is 58% Pt and 37% Ca, and the highest one's 100% N.", "The remaining notes are on the crystal's structure and ground state.", "At its size, the gap in r²SCAN is typically 20 to 40% too narrow, by our tests, and can be under half the real one."]}, "run_times": {"this_property": ["r²SCAN DFPT Γ-point phonons, permittivity and Born charges with their ground state (13 atoms, 5×5×5 k-mesh, further k-points of its own for the field's response): 58 s on 16 vCPUs (Intel Xeon)."]}}